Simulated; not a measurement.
{"material": "amorphous Si₀.₈Sn₀.₂O₁.₇₁N₀.₁₉ on GaN", "family": "amorphous insulators on GaN and silicon carbide", "design": {"channel": "GaN", "host": "Si", "guest": "Sn", "share": 0.2, "nitrogen": 0.1}, "what": "one periodic stack of amorphous Si₀.₈Sn₀.₂O₁.₇₁N₀.₁₉ and GaN(0001), with two interfaces", "formula": "Ga120Sn8H18N128O77Si32", "method": "Quenched from the melt with the learned potential PET-MAD, and partly relaxed in r²SCAN with the channel's inner planes held. The barriers use this stack's line-up, HSE06 edges for the channel, and dielectric-dependent PBE0 edges for the vibrating glass. The channel is two mirrored halves, whose backs are capped with hydrogen and face each other across a gap.", "check_against_measurements": {"summary": "Barriers for holes were compared with 18 photoemission values from three groups, mostly of simple oxides on GaN. A change of insulator within one group's values was 0.63 eV off, against 1.03 eV for predicting no change, but among the metal oxides alone it was hardly better than predicting no change. Barriers for electrons failed the same check (1.6 eV off, no better than no change), and oxynitrides, the interface's own dipole and the other properties are unchecked.", "properties": {"barrier for holes": {"bar": "missed, with an error in a change of 0.63 eV, where 0.5 was allowed and predicting no change gives 1.03", "least_change_taken_as_resolved": "0.65 eV"}}, "failed": {"barrier for electrons": "an error in a change of 1.63 eV, against a bar of 0.50 and 1.60 for predicting no change"}}, "known_limit": "Against 12 measured cases on GaN and SiC, ten of this method's conduction edges were within about 0.8 eV, as often high as low. MgO's was about 3 eV too low, and that of an oxide of Al and Ti 1.5 eV too high. So a change in the barrier for electrons between insulators was no better than predicting none.", "caveats": ["By our own rule, a cell is partly crystallised if its cations' strongest Bragg peak is over half a perfect crystal's. Glassy ones have 0.15 to 0.4 of it, and some lie between.", "The hybrid's gaps of these glasses can miss those of real films by about 2 eV either way. Silica's is 9.9 eV against a measured 8.9 (Afanas'ev and Stesmans, 2000), and MgO's barriers on GaN are 2.3 eV for holes and 0.1 for electrons, against a measured 1.2 and 2.8 (Supardan and colleagues, 2019)."], "against_photoemission": "This very pair wasn't compared. In the check's SiO₂ on GaN, the barrier for holes is within 0.1 eV of the median of 2 series of measurements (whose values span 1.2 eV). Nitrogen moves the valence edge, and this design may miss by another amount.", "quench_ps": 13.8, "partly_crystallised": false, "strongest_bragg_peak_of_the_cations": 0.219, "barriers_ev": {"electrons": null, "holes": null}, "r2scan_gap_at_one_k_point_ev": 0.053, "largest_force_left_ev_angstrom": 0.065, "structure_from_learned_potential": {"lattice_angstrom": [[9.567, 5.524, 0.0], [-9.567, 5.524, 0.0], [0.0, 0.0, 47.72]], "sites_fractional": [["Ga", 0.0101, 0.5088, 0.5869], ["Ga", 0.1716, 0.84, 0.5848], ["Ga", 0.0032, 0.0056, 0.5872], ["Ga", 0.1743, 0.3404, 0.5873], ["Ga", 0.3389, 0.6762, 0.5851], ["Ga", 0.3478, 0.1737, 0.5874], ["Ga", 0.5007, 0.5015, 0.5887], ["Ga", 0.6647, 0.8339, 0.5872], ["Ga", 0.5016, 0.0097, 0.591], ["Ga", 0.6804, 0.3587, 0.5897], ["Ga", 0.8319, 0.6664, 0.5927], ["Ga", 0.8408, 0.1785, 0.5905], ["N", 0.1729, 0.6734, 0.5725], ["N", 0.3385, 0.0032, 0.5727], ["N", 0.1762, 0.1738, 0.5755], ["N", 0.3372, 0.5079, 0.5744], ["N", 0.5033, 0.8432, 0.5734], ["N", 0.5106, 0.3417, 0.5739], ["N", 0.6693, 0.667, 0.5755], ["N", 0.8333, 0.0064, 0.5759], ["N", 0.672, 0.1802, 0.5782], ["N", 0.8476, 0.5109, 0.5735], ["N", 0.9989, 0.8348, 0.5753], ["N", 0.0078, 0.3382, 0.5741], ["Ga", 0.1669, 0.6669, 0.5325], ["Ga", 0.3349, 0.0002, 0.533], ["Ga", 0.1685, 0.1676, 0.5339], ["Ga", 0.3342, 0.501, 0.5334], ["Ga", 0.5005, 0.8354, 0.5333], ["Ga", 0.5021, 0.3344, 0.5336], ["Ga", 0.6677, 0.666, 0.5344], ["Ga", 0.8328, 0.0012, 0.5343], ["Ga", 0.667, 0.1688, 0.5355], ["Ga", 0.8348, 0.5015, 0.5336], ["Ga", 0.9983, 0.8319, 0.5341], ["Ga", 0.0005, 0.3337, 0.5336], ["N", 0.0, 0.5, 0.5201], ["N", 0.1667, 0.8333, 0.5201], ["N", 0.0, 0.0, 0.5201], ["N", 0.1667, 0.3333, 0.5201], ["N", 0.3333, 0.6667, 0.5201], ["N", 0.3333, 0.1667, 0.5201], ["N", 0.5, 0.5, 0.5201], ["N", 0.6667, 0.8333, 0.5201], ["N", 0.5, 0.0, 0.5201], ["N", 0.6667, 0.3333, 0.5201], ["N", 0.8333, 0.6667, 0.5201], ["N", 0.8333, 0.1667, 0.5201], ["Ga", 0.0, 0.5, 0.4791], ["Ga", 0.1667, 0.8333, 0.4791], ["Ga", 0.0, 0.0, 0.4791], ["Ga", 0.1667, 0.3333, 0.4791], ["Ga", 0.3333, 0.6667, 0.4791], ["Ga", 0.3333, 0.1667, 0.4791], ["Ga", 0.5, 0.5, 0.4791], ["Ga", 0.6667, 0.8333, 0.4791], ["Ga", 0.5, 0.0, 0.4791], ["Ga", 0.6667, 0.3333, 0.4791], ["Ga", 0.8333, 0.6667, 0.4791], ["Ga", 0.8333, 0.1667, 0.4791], ["N", 0.1667, 0.6667, 0.4657], ["N", 0.3333, 1.0, 0.4657], ["N", 0.1667, 0.1667, 0.4657], ["N", 0.3333, 0.5, 0.4657], ["N", 0.5, 0.8333, 0.4657], ["N", 0.5, 0.3333, 0.4657], ["N", 0.6667, 0.6667, 0.4657], ["N", 0.8333, 1.0, 0.4657], ["N", 0.6667, 0.1667, 0.4657], ["N", 0.8333, 0.5, 0.4657], ["N", 0.0, 0.8333, 0.4657], ["N", 1.0, 0.3333, 0.4657], ["Ga", 0.1667, 0.6667, 0.4247], ["Ga", 0.3333, 1.0, 0.4247], ["Ga", 0.1667, 0.1667, 0.4247], ["Ga", 0.3333, 0.5, 0.4247], ["Ga", 0.5, 0.8333, 0.4247], ["Ga", 0.5, 0.3333, 0.4247], ["Ga", 0.6667, 0.6667, 0.4247], ["Ga", 0.8333, 1.0, 0.4247], ["Ga", 0.6667, 0.1667, 0.4247], ["Ga", 0.8333, 0.5, 0.4247], ["Ga", 0.0, 0.8333, 0.4247], ["Ga", 1.0, 0.3333, 0.4247], ["N", 0.0, 0.5, 0.4113], ["N", 0.1667, 0.8333, 0.4113], ["N", 0.0, 0.0, 0.4113], ["N", 0.1667, 0.3333, 0.4113], ["N", 0.3333, 0.6667, 0.4113], ["N", 0.3333, 0.1667, 0.4113], ["N", 0.5, 0.5, 0.4113], ["N", 0.6667, 0.8333, 0.4113], ["N", 0.5, 0.0, 0.4113], ["N", 0.6667, 0.3333, 0.4113], ["N", 0.8333, 0.6667, 0.4113], ["N", 0.8333, 0.1667, 0.4113], ["Ga", 0.0, 0.5, 0.3703], ["Ga", 0.1667, 0.8333, 0.3703], ["Ga", 0.0, 0.0, 0.3703], ["Ga", 0.1667, 0.3333, 0.3703], ["Ga", 0.3333, 0.6667, 0.3703], ["Ga", 0.3333, 0.1667, 0.3703], ["Ga", 0.5, 0.5, 0.3703], ["Ga", 0.6667, 0.8333, 0.3703], ["Ga", 0.5, 0.0, 0.3703], ["Ga", 0.6667, 0.3333, 0.3703], ["Ga", 0.8333, 0.6667, 0.3703], ["Ga", 0.8333, 0.1667, 0.3703], ["N", 0.1667, 0.6667, 0.3569], ["N", 0.3333, 1.0, 0.3569], ["N", 0.1667, 0.1667, 0.3569], ["N", 0.3333, 0.5, 0.3569], ["N", 0.5, 0.8333, 0.3569], ["N", 0.5, 0.3333, 0.3569], ["N", 0.6667, 0.6667, 0.3569], ["N", 0.8333, 1.0, 0.3569], ["N", 0.6667, 0.1667, 0.3569], ["N", 0.8333, 0.5, 0.3569], ["N", 0.0, 0.8333, 0.3569], ["N", 1.0, 0.3333, 0.3569], ["H", 0.3333, 1.0, 0.3355], ["H", 0.1667, 0.1667, 0.3355], ["H", 0.3333, 0.5, 0.3355], ["H", 0.5, 0.8333, 0.3355], ["H", 0.6667, 0.6667, 0.3355], ["H", 0.6667, 0.1667, 0.3355], ["H", 0.8333, 0.5, 0.3355], ["H", 0.0, 0.8333, 0.3355], ["H", 1.0, 0.3333, 0.3355], ["Ga", 0.9987, 0.4967, 0.9992], ["Ga", 0.1602, 0.8282, 0.9988], ["Ga", 0.0019, 0.9987, 0.0002], ["Ga", 0.1658, 0.3322, 0.0019], ["Ga", 0.3288, 0.6617, 0.9993], ["Ga", 0.3305, 0.1638, 0.0002], ["Ga", 0.4998, 0.5039, 0.9997], ["Ga", 0.6698, 0.829, 0.9997], ["Ga", 0.496, 0.9898, 0.9972], ["Ga", 0.6581, 0.3268, 0.0015], ["Ga", 0.8311, 0.6608, 0.9998], ["Ga", 0.8282, 0.1668, 0.0006], ["N", 0.1628, 0.6628, 0.0136], ["N", 0.3297, 0.9961, 0.0121], ["N", 0.1679, 0.1669, 0.0143], ["N", 0.333, 0.4999, 0.0145], ["N", 0.4992, 0.8266, 0.0127], ["N", 0.4938, 0.3326, 0.0134], ["N", 0.6685, 0.6632, 0.0147], ["N", 0.8347, 0.0009, 0.0127], ["N", 0.6548, 0.1581, 0.0141], ["N", 0.8303, 0.4905, 0.0136], ["N", 0.9955, 0.8289, 0.0138], ["N", 0.9966, 0.3307, 0.0143], ["Ga", 0.1661, 0.666, 0.0539], ["Ga", 0.3332, 0.9991, 0.0533], ["Ga", 0.1672, 0.1668, 0.0546], ["Ga", 0.334, 0.5007, 0.0544], ["Ga", 0.4999, 0.8324, 0.0535], ["Ga", 0.4988, 0.3337, 0.0542], ["Ga", 0.6673, 0.6662, 0.0545], ["Ga", 0.8337, 0.0, 0.0538], ["Ga", 0.6644, 0.1649, 0.0543], ["Ga", 0.8336, 0.4989, 0.0541], ["Ga", 0.9994, 0.8324, 0.054], ["Ga", 0.9994, 0.3334, 0.0544], ["N", 0.0, 0.5, 0.0678], ["N", 0.1667, 0.8333, 0.0678], ["N", 0.0, 0.0, 0.0678], ["N", 0.1667, 0.3333, 0.0678], ["N", 0.3333, 0.6667, 0.0678], ["N", 0.3333, 0.1667, 0.0678], ["N", 0.5, 0.5, 0.0678], ["N", 0.6667, 0.8333, 0.0678], ["N", 0.5, 0.0, 0.0678], ["N", 0.6667, 0.3333, 0.0678], ["N", 0.8333, 0.6667, 0.0678], ["N", 0.8333, 0.1667, 0.0678], ["Ga", 0.0, 0.5, 0.1089], ["Ga", 0.1667, 0.8333, 0.1089], ["Ga", 0.0, 0.0, 0.1089], ["Ga", 0.1667, 0.3333, 0.1089], ["Ga", 0.3333, 0.6667, 0.1089], ["Ga", 0.3333, 0.1667, 0.1089], ["Ga", 0.5, 0.5, 0.1089], ["Ga", 0.6667, 0.8333, 0.1089], ["Ga", 0.5, 0.0, 0.1089], ["Ga", 0.6667, 0.3333, 0.1089], ["Ga", 0.8333, 0.6667, 0.1089], ["Ga", 0.8333, 0.1667, 0.1089], ["N", 0.1667, 0.6667, 0.1223], ["N", 0.3333, 1.0, 0.1223], ["N", 0.1667, 0.1667, 0.1223], ["N", 0.3333, 0.5, 0.1223], ["N", 0.5, 0.8333, 0.1223], ["N", 0.5, 0.3333, 0.1223], ["N", 0.6667, 0.6667, 0.1223], ["N", 0.8333, 1.0, 0.1223], ["N", 0.6667, 0.1667, 0.1223], ["N", 0.8333, 0.5, 0.1223], ["N", 0.0, 0.8333, 0.1223], ["N", 1.0, 0.3333, 0.1223], ["Ga", 0.1667, 0.6667, 0.1633], ["Ga", 0.3333, 1.0, 0.1633], ["Ga", 0.1667, 0.1667, 0.1633], ["Ga", 0.3333, 0.5, 0.1633], ["Ga", 0.5, 0.8333, 0.1633], ["Ga", 0.5, 0.3333, 0.1633], ["Ga", 0.6667, 0.6667, 0.1633], ["Ga", 0.8333, 1.0, 0.1633], ["Ga", 0.6667, 0.1667, 0.1633], ["Ga", 0.8333, 0.5, 0.1633], ["Ga", 0.0, 0.8333, 0.1633], ["Ga", 1.0, 0.3333, 0.1633], ["N", 0.0, 0.5, 0.1767], ["N", 0.1667, 0.8333, 0.1767], ["N", 0.0, 0.0, 0.1767], ["N", 0.1667, 0.3333, 0.1767], ["N", 0.3333, 0.6667, 0.1767], ["N", 0.3333, 0.1667, 0.1767], ["N", 0.5, 0.5, 0.1767], ["N", 0.6667, 0.8333, 0.1767], ["N", 0.5, 0.0, 0.1767], ["N", 0.6667, 0.3333, 0.1767], ["N", 0.8333, 0.6667, 0.1767], ["N", 0.8333, 0.1667, 0.1767], ["Ga", 0.0, 0.5, 0.2177], ["Ga", 0.1667, 0.8333, 0.2177], ["Ga", 0.0, 0.0, 0.2177], ["Ga", 0.1667, 0.3333, 0.2177], ["Ga", 0.3333, 0.6667, 0.2177], ["Ga", 0.3333, 0.1667, 0.2177], ["Ga", 0.5, 0.5, 0.2177], ["Ga", 0.6667, 0.8333, 0.2177], ["Ga", 0.5, 0.0, 0.2177], ["Ga", 0.6667, 0.3333, 0.2177], ["Ga", 0.8333, 0.6667, 0.2177], ["Ga", 0.8333, 0.1667, 0.2177], ["N", 0.1667, 0.6667, 0.2311], ["N", 0.3333, 1.0, 0.2311], ["N", 0.1667, 0.1667, 0.2311], ["N", 0.3333, 0.5, 0.2311], ["N", 0.5, 0.8333, 0.2311], ["N", 0.5, 0.3333, 0.2311], ["N", 0.6667, 0.6667, 0.2311], ["N", 0.8333, 1.0, 0.2311], ["N", 0.6667, 0.1667, 0.2311], ["N", 0.8333, 0.5, 0.2311], ["N", 0.0, 0.8333, 0.2311], ["N", 1.0, 0.3333, 0.2311], ["H", 0.3333, 1.0, 0.2525], ["H", 0.1667, 0.1667, 0.2525], ["H", 0.3333, 0.5, 0.2525], ["H", 0.5, 0.8333, 0.2525], ["H", 0.6667, 0.6667, 0.2525], ["H", 0.6667, 0.1667, 0.2525], ["H", 0.8333, 0.5, 0.2525], ["H", 0.0, 0.8333, 0.2525], ["H", 1.0, 0.3333, 0.2525], ["O", 0.9935, 0.2454, 0.8647], ["N", 0.054, 0.5286, 0.626], ["O", 0.5694, 0.4762, 0.871], ["O", 0.4915, 0.9226, 0.7849], ["O", 0.3613, 0.0743, 0.775], ["Si", 0.7756, 0.2164, 0.79], ["O", 0.44, 0.5721, 0.7738], ["O", 0.0111, 0.4645, 0.9591], ["O", 0.6081, 0.215, 0.705], ["Sn", 0.2228, 0.7424, 0.743], ["Si", 0.604, 0.6755, 0.9432], ["Si", 0.9913, 0.4463, 0.7633], ["O", 0.7693, 0.0024, 0.8733], ["O", 0.6529, 0.8069, 0.7927], ["Si", 0.0137, 0.8762, 0.7356], ["O", 0.1697, 0.3603, 0.63], ["Sn", 0.4761, 0.4656, 0.7456], ["Si", 0.7728, 0.5756, 0.6526], ["Si", 0.8304, 0.9773, 0.701], ["O", 0.4674, 0.0027, 0.7347], ["O", 0.3341, 0.6986, 0.6276], ["Sn", 0.4255, 0.8316, 0.9272], ["O", 0.1702, 0.3503, 0.9644], ["N", 0.8261, 0.4409, 0.7232], ["O", 0.1231, 0.0171, 0.7531], ["O", 0.7937, 0.4573, 0.9191], ["N", 0.8646, 0.4918, 0.7506], ["Si", 0.5125, 0.7822, 0.7038], ["O", 0.838, 0.6146, 0.9642], ["Sn", 0.9367, 0.3345, 0.7083], ["O", 0.5206, 0.6374, 0.7115], ["N", 0.095, 0.8015, 0.7179], ["O", 0.1883, 0.8258, 0.6232], ["O", 0.5596, 0.8988, 0.8357], ["O", 0.0556, 0.5107, 0.7933], ["Si", 0.1803, 0.6875, 0.6376], ["O", 0.2318, 0.755, 0.9145], ["O", 0.3847, 0.0098, 0.6798], ["O", 0.8565, 0.7456, 0.6325], ["O", 0.6974, 0.8117, 0.9631], ["O", 0.5631, 0.1654, 0.9212], ["O", 0.8412, 0.9346, 0.6688], ["Si", 0.8276, 0.6118, 0.9306], ["O", 0.7551, 0.0709, 0.8014], ["Sn", 0.1405, 0.3009, 0.8935], ["Si", 0.4497, 0.3277, 0.8827], ["Si", 0.5284, 0.5366, 0.6866], ["O", 0.7982, 0.7084, 0.857], ["O", 0.3724, 0.7515, 0.7182], ["O", 0.8892, 0.24, 0.6273], ["O", 0.17, 0.7129, 0.6708], ["O", 0.376, 0.4728, 0.6722], ["Si", 0.834, 0.61, 0.7715], ["O", 0.8972, 0.2758, 0.7659], ["O", 0.8872, 0.2254, 0.9115], ["O", 0.012, 0.0219, 0.625], ["Sn", 0.27, 0.0427, 0.6514], ["Si", 0.9347, 0.4968, 0.8171], ["N", 0.5131, 0.9463, 0.8895], ["O", 0.7058, 0.6473, 0.9225], ["O", 0.3018, 0.3121, 0.8736], ["O", 0.7127, 0.4165, 0.6695], ["Si", 0.4487, 0.0881, 0.7084], ["O", 0.8979, 0.1428, 0.7073], ["O", 0.072, 0.0122, 0.9654], ["O", 0.9917, 0.5599, 0.8472], ["Si", 0.6031, 0.8889, 0.8681], ["Sn", 0.9853, 0.7504, 0.8412], ["Si", 0.2865, 0.1311, 0.7528], ["Si", 0.9425, 0.9023, 0.6484], ["O", 0.4658, 0.3351, 0.9171], ["O", 0.4573, 0.9461, 0.9606], ["O", 0.8189, 0.3284, 0.8149], ["O", 0.9076, 0.6447, 0.6748], ["O", 0.5006, 0.7961, 0.6707], ["O", 0.1345, 0.7858, 0.9626], ["O", 0.9129, 0.7656, 0.7593], ["Si", 0.1793, 0.0821, 0.9405], ["O", 0.7349, 0.5034, 0.6203], ["O", 0.5053, 0.7103, 0.9238], ["O", 0.653, 0.6104, 0.6651], ["O", 0.9122, 0.9164, 0.719], ["N", 0.8744, 0.5995, 0.8042], ["O", 0.7126, 0.204, 0.8732], ["Si", 0.6136, 0.9213, 0.8041], ["O", 0.7855, 0.1713, 0.9645], ["O", 0.3452, 0.1705, 0.9578], ["O", 0.1414, 0.172, 0.9207], ["O", 0.4214, 0.4125, 0.6217], ["Si", 0.3094, 0.3615, 0.6462], ["O", 0.35, 0.1437, 0.7216], ["Si", 0.1672, 0.4786, 0.9491], ["O", 0.2879, 0.629, 0.9614], ["Si", 0.6754, 0.3819, 0.7019], ["O", 0.2016, 0.9724, 0.9221], ["O", 0.5245, 0.9692, 0.6276], ["O", 0.5779, 0.7306, 0.8697], ["Si", 0.633, 0.6287, 0.8565], ["O", 0.0871, 0.4664, 0.736], ["O", 0.0362, 0.3875, 0.6733], ["Si", 0.4892, 0.0475, 0.7676], ["Si", 0.134, 0.8054, 0.9294], ["O", 0.5681, 0.5867, 0.8242], ["O", 0.6683, 0.9064, 0.7121], ["O", 0.5118, 0.5368, 0.9625], ["Si", 0.8389, 0.1696, 0.8795], ["O", 0.3254, 0.2887, 0.7609], ["O", 0.9765, 0.7245, 0.9168], ["O", 0.1724, 0.4637, 0.9156], ["O", 0.6234, 0.3146, 0.963], ["Si", 0.0254, 0.3734, 0.6397], ["Si", 0.064, 0.7668, 0.6831], ["Si", 0.5022, 0.8214, 0.6377], ["O", 0.4006, 0.1363, 0.6212], ["Si", 0.5004, 0.2493, 0.9397], ["O", 0.4687, 0.1922, 0.8739], ["Si", 0.5558, 0.1209, 0.8875], ["Si", 0.5812, 0.6392, 0.7928], ["N", 0.5604, 0.4369, 0.7107], ["Sn", 0.819, 0.3168, 0.9385], ["O", 0.6031, 0.7761, 0.6229], ["O", 0.6332, 0.1904, 0.7745], ["O", 0.261, 0.2144, 0.6603], ["O", 0.6628, 0.5731, 0.7715], ["N", 0.0798, 0.9117, 0.6671]]}, "structure_after_r2scan": {"lattice_angstrom": [[9.567, 5.524, 0.0], [-9.567, 5.524, 0.0], [0.0, 0.0, 47.72]], "sites_fractional": [["Ga", 0.0065, 0.5062, 0.5864], ["Ga", 0.1681, 0.8376, 0.5848], ["Ga", 0.999, 0.0022, 0.5871], ["Ga", 0.1701, 0.3376, 0.5871], ["Ga", 0.335, 0.6735, 0.5849], ["Ga", 0.3421, 0.1696, 0.5876], ["Ga", 0.4951, 0.4963, 0.589], ["Ga", 0.6609, 0.8303, 0.5872], ["Ga", 0.4994, 0.0054, 0.59], ["Ga", 0.676, 0.3543, 0.5893], ["Ga", 0.8273, 0.6623, 0.5921], ["Ga", 0.8367, 0.1755, 0.5898], ["N", 0.1699, 0.6714, 0.5725], ["N", 0.3359, 0.0009, 0.5729], ["N", 0.1715, 0.1708, 0.5755], ["N", 0.3335, 0.5053, 0.5745], ["N", 0.5002, 0.8396, 0.5732], ["N", 0.5056, 0.3376, 0.5741], ["N", 0.6646, 0.6632, 0.5757], ["N", 0.8296, 0.0034, 0.5759], ["N", 0.6686, 0.1771, 0.5777], ["N", 0.8434, 0.5083, 0.5735], ["N", 0.9952, 0.832, 0.5753], ["N", 0.0044, 0.3361, 0.5739], ["Ga", 0.1668, 0.6669, 0.5324], ["Ga", 0.3346, 0.0, 0.533], ["Ga", 0.1679, 0.1673, 0.5339], ["Ga", 0.3338, 0.5007, 0.5333], ["Ga", 0.5002, 0.8349, 0.5331], ["Ga", 0.5014, 0.3339, 0.5336], ["Ga", 0.667, 0.6655, 0.5344], ["Ga", 0.8322, 0.0008, 0.5342], ["Ga", 0.6665, 0.1684, 0.5351], ["Ga", 0.8344, 0.5014, 0.5334], ["Ga", 0.9979, 0.8317, 0.5341], ["Ga", 0.0003, 0.3335, 0.5334], ["N", 0.0, 0.5, 0.5201], ["N", 0.1667, 0.8333, 0.5201], ["N", 0.0, 0.0, 0.5201], ["N", 0.1667, 0.3333, 0.5201], ["N", 0.3333, 0.6667, 0.5201], ["N", 0.3333, 0.1667, 0.5201], ["N", 0.5, 0.5, 0.5201], ["N", 0.6667, 0.8333, 0.5201], ["N", 0.5, 0.0, 0.5201], ["N", 0.6667, 0.3333, 0.5201], ["N", 0.8333, 0.6667, 0.5201], ["N", 0.8333, 0.1667, 0.5201], ["Ga", 0.0, 0.5, 0.4791], ["Ga", 0.1667, 0.8333, 0.4791], ["Ga", 0.0, 0.0, 0.4791], ["Ga", 0.1667, 0.3333, 0.4791], ["Ga", 0.3333, 0.6667, 0.4791], ["Ga", 0.3333, 0.1667, 0.4791], ["Ga", 0.5, 0.5, 0.4791], ["Ga", 0.6667, 0.8333, 0.4791], ["Ga", 0.5, 0.0, 0.4791], ["Ga", 0.6667, 0.3333, 0.4791], ["Ga", 0.8333, 0.6667, 0.4791], ["Ga", 0.8333, 0.1667, 0.4791], ["N", 0.1667, 0.6667, 0.4657], ["N", 0.3333, 1.0, 0.4657], ["N", 0.1667, 0.1667, 0.4657], ["N", 0.3333, 0.5, 0.4657], ["N", 0.5, 0.8333, 0.4657], ["N", 0.5, 0.3333, 0.4657], ["N", 0.6667, 0.6667, 0.4657], ["N", 0.8333, 1.0, 0.4657], ["N", 0.6667, 0.1667, 0.4657], ["N", 0.8333, 0.5, 0.4657], ["N", 0.0, 0.8333, 0.4657], ["N", 1.0, 0.3333, 0.4657], ["Ga", 0.1667, 0.6667, 0.4247], ["Ga", 0.3333, 1.0, 0.4247], ["Ga", 0.1667, 0.1667, 0.4247], ["Ga", 0.3333, 0.5, 0.4247], ["Ga", 0.5, 0.8333, 0.4247], ["Ga", 0.5, 0.3333, 0.4247], ["Ga", 0.6667, 0.6667, 0.4247], ["Ga", 0.8333, 1.0, 0.4247], ["Ga", 0.6667, 0.1667, 0.4247], ["Ga", 0.8333, 0.5, 0.4247], ["Ga", 0.0, 0.8333, 0.4247], ["Ga", 1.0, 0.3333, 0.4247], ["N", 0.0, 0.5, 0.4113], ["N", 0.1667, 0.8333, 0.4113], ["N", 0.0, 0.0, 0.4113], ["N", 0.1667, 0.3333, 0.4113], ["N", 0.3333, 0.6667, 0.4113], ["N", 0.3333, 0.1667, 0.4113], ["N", 0.5, 0.5, 0.4113], ["N", 0.6667, 0.8333, 0.4113], ["N", 0.5, 0.0, 0.4113], ["N", 0.6667, 0.3333, 0.4113], ["N", 0.8333, 0.6667, 0.4113], ["N", 0.8333, 0.1667, 0.4113], ["Ga", 0.0, 0.5, 0.3703], ["Ga", 0.1667, 0.8333, 0.3703], ["Ga", 0.0, 0.0, 0.3703], ["Ga", 0.1667, 0.3333, 0.3703], ["Ga", 0.3333, 0.6667, 0.3703], ["Ga", 0.3333, 0.1667, 0.3703], ["Ga", 0.5, 0.5, 0.3703], ["Ga", 0.6667, 0.8333, 0.3703], ["Ga", 0.5, 0.0, 0.3703], ["Ga", 0.6667, 0.3333, 0.3703], ["Ga", 0.8333, 0.6667, 0.3703], ["Ga", 0.8333, 0.1667, 0.3703], ["N", 0.1667, 0.6667, 0.3569], ["N", 0.3333, 1.0, 0.3569], ["N", 0.1667, 0.1667, 0.3569], ["N", 0.3333, 0.5, 0.3569], ["N", 0.5, 0.8333, 0.3569], ["N", 0.5, 0.3333, 0.3569], ["N", 0.6667, 0.6667, 0.3569], ["N", 0.8333, 1.0, 0.3569], ["N", 0.6667, 0.1667, 0.3569], ["N", 0.8333, 0.5, 0.3569], ["N", 0.0, 0.8333, 0.3569], ["N", 1.0, 0.3333, 0.3569], ["H", 0.3333, 1.0, 0.3355], ["H", 0.1667, 0.1667, 0.3355], ["H", 0.3333, 0.5, 0.3355], ["H", 0.5, 0.8333, 0.3355], ["H", 0.6667, 0.6667, 0.3355], ["H", 0.6667, 0.1667, 0.3355], ["H", 0.8333, 0.5, 0.3355], ["H", 0.0, 0.8333, 0.3355], ["H", 1.0, 0.3333, 0.3355], ["Ga", 0.0001, 0.497, 0.9993], ["Ga", 0.1615, 0.8288, 0.9991], ["Ga", 0.0033, 0.9992, 0.0002], ["Ga", 0.1669, 0.3332, 0.0017], ["Ga", 0.33, 0.6625, 0.9994], ["Ga", 0.3318, 0.1646, 0.0004], ["Ga", 0.5011, 0.5052, 0.9994], ["Ga", 0.6711, 0.8298, 0.9995], ["Ga", 0.4964, 0.9901, 0.9973], ["Ga", 0.659, 0.3278, 0.0014], ["Ga", 0.8326, 0.6611, 1.0], ["Ga", 0.829, 0.1669, 0.0006], ["N", 0.164, 0.6632, 0.0134], ["N", 0.331, 0.9968, 0.0121], ["N", 0.1688, 0.1675, 0.014], ["N", 0.3342, 0.5007, 0.0142], ["N", 0.5002, 0.8272, 0.0124], ["N", 0.4949, 0.3337, 0.0131], ["N", 0.6698, 0.6639, 0.0145], ["N", 0.8357, 0.001, 0.0125], ["N", 0.6557, 0.1589, 0.0139], ["N", 0.8315, 0.4909, 0.0134], ["N", 0.9968, 0.8293, 0.0137], ["N", 0.9977, 0.3312, 0.0141], ["Ga", 0.1662, 0.6659, 0.054], ["Ga", 0.3334, 0.9993, 0.0535], ["Ga", 0.1672, 0.167, 0.0546], ["Ga", 0.3341, 0.5008, 0.0544], ["Ga", 0.4999, 0.8324, 0.0536], ["Ga", 0.499, 0.3339, 0.0542], ["Ga", 0.6672, 0.6663, 0.0544], ["Ga", 0.8337, 1.0, 0.0538], ["Ga", 0.6645, 0.165, 0.0543], ["Ga", 0.8337, 0.499, 0.0542], ["Ga", 0.9994, 0.8324, 0.0542], ["Ga", 0.9996, 0.3334, 0.0545], ["N", 0.0, 0.5, 0.0678], ["N", 0.1667, 0.8333, 0.0678], ["N", 0.0, 0.0, 0.0678], ["N", 0.1667, 0.3333, 0.0678], ["N", 0.3333, 0.6667, 0.0678], ["N", 0.3333, 0.1667, 0.0678], ["N", 0.5, 0.5, 0.0678], ["N", 0.6667, 0.8333, 0.0678], ["N", 0.5, 0.0, 0.0678], ["N", 0.6667, 0.3333, 0.0678], ["N", 0.8333, 0.6667, 0.0678], ["N", 0.8333, 0.1667, 0.0678], ["Ga", 0.0, 0.5, 0.1089], ["Ga", 0.1667, 0.8333, 0.1089], ["Ga", 0.0, 0.0, 0.1089], ["Ga", 0.1667, 0.3333, 0.1089], ["Ga", 0.3333, 0.6667, 0.1089], ["Ga", 0.3333, 0.1667, 0.1089], ["Ga", 0.5, 0.5, 0.1089], ["Ga", 0.6667, 0.8333, 0.1089], ["Ga", 0.5, 0.0, 0.1089], ["Ga", 0.6667, 0.3333, 0.1089], ["Ga", 0.8333, 0.6667, 0.1089], ["Ga", 0.8333, 0.1667, 0.1089], ["N", 0.1667, 0.6667, 0.1223], ["N", 0.3333, 1.0, 0.1223], ["N", 0.1667, 0.1667, 0.1223], ["N", 0.3333, 0.5, 0.1223], ["N", 0.5, 0.8333, 0.1223], ["N", 0.5, 0.3333, 0.1223], ["N", 0.6667, 0.6667, 0.1223], ["N", 0.8333, 1.0, 0.1223], ["N", 0.6667, 0.1667, 0.1223], ["N", 0.8333, 0.5, 0.1223], ["N", 0.0, 0.8333, 0.1223], ["N", 1.0, 0.3333, 0.1223], ["Ga", 0.1667, 0.6667, 0.1633], ["Ga", 0.3333, 1.0, 0.1633], ["Ga", 0.1667, 0.1667, 0.1633], ["Ga", 0.3333, 0.5, 0.1633], ["Ga", 0.5, 0.8333, 0.1633], ["Ga", 0.5, 0.3333, 0.1633], ["Ga", 0.6667, 0.6667, 0.1633], ["Ga", 0.8333, 1.0, 0.1633], ["Ga", 0.6667, 0.1667, 0.1633], ["Ga", 0.8333, 0.5, 0.1633], ["Ga", 0.0, 0.8333, 0.1633], ["Ga", 1.0, 0.3333, 0.1633], ["N", 0.0, 0.5, 0.1767], ["N", 0.1667, 0.8333, 0.1767], ["N", 0.0, 0.0, 0.1767], ["N", 0.1667, 0.3333, 0.1767], ["N", 0.3333, 0.6667, 0.1767], ["N", 0.3333, 0.1667, 0.1767], ["N", 0.5, 0.5, 0.1767], ["N", 0.6667, 0.8333, 0.1767], ["N", 0.5, 0.0, 0.1767], ["N", 0.6667, 0.3333, 0.1767], ["N", 0.8333, 0.6667, 0.1767], ["N", 0.8333, 0.1667, 0.1767], ["Ga", 0.0, 0.5, 0.2177], ["Ga", 0.1667, 0.8333, 0.2177], ["Ga", 0.0, 0.0, 0.2177], ["Ga", 0.1667, 0.3333, 0.2177], ["Ga", 0.3333, 0.6667, 0.2177], ["Ga", 0.3333, 0.1667, 0.2177], ["Ga", 0.5, 0.5, 0.2177], ["Ga", 0.6667, 0.8333, 0.2177], ["Ga", 0.5, 0.0, 0.2177], ["Ga", 0.6667, 0.3333, 0.2177], ["Ga", 0.8333, 0.6667, 0.2177], ["Ga", 0.8333, 0.1667, 0.2177], ["N", 0.1667, 0.6667, 0.2311], ["N", 0.3333, 1.0, 0.2311], ["N", 0.1667, 0.1667, 0.2311], ["N", 0.3333, 0.5, 0.2311], ["N", 0.5, 0.8333, 0.2311], ["N", 0.5, 0.3333, 0.2311], ["N", 0.6667, 0.6667, 0.2311], ["N", 0.8333, 1.0, 0.2311], ["N", 0.6667, 0.1667, 0.2311], ["N", 0.8333, 0.5, 0.2311], ["N", 0.0, 0.8333, 0.2311], ["N", 1.0, 0.3333, 0.2311], ["H", 0.3333, 1.0, 0.2525], ["H", 0.1667, 0.1667, 0.2525], ["H", 0.3333, 0.5, 0.2525], ["H", 0.5, 0.8333, 0.2525], ["H", 0.6667, 0.6667, 0.2525], ["H", 0.6667, 0.1667, 0.2525], ["H", 0.8333, 0.5, 0.2525], ["H", 0.0, 0.8333, 0.2525], ["H", 1.0, 0.3333, 0.2525], ["O", 0.9914, 0.2402, 0.8649], ["N", 0.046, 0.5245, 0.6258], ["O", 0.5628, 0.469, 0.8703], ["O", 0.4717, 0.9194, 0.787], ["O", 0.3421, 0.0719, 0.7756], ["Si", 0.7596, 0.2065, 0.7886], ["O", 0.4216, 0.5627, 0.7737], ["O", 0.0144, 0.4684, 0.9587], ["O", 0.5918, 0.2065, 0.7061], ["Sn", 0.2131, 0.742, 0.7433], ["Si", 0.6048, 0.6751, 0.9429], ["Si", 0.9805, 0.4381, 0.7619], ["O", 0.7677, 0.9975, 0.8745], ["O", 0.6299, 0.7972, 0.7918], ["Si", 0.9973, 0.8661, 0.7357], ["O", 0.1571, 0.3533, 0.6301], ["Sn", 0.4563, 0.458, 0.7451], ["Si", 0.7603, 0.5679, 0.6524], ["Si", 0.815, 0.9656, 0.7009], ["O", 0.446, 0.9939, 0.7363], ["O", 0.3257, 0.696, 0.6273], ["Sn", 0.4221, 0.8264, 0.9281], ["O", 0.1739, 0.3543, 0.964], ["N", 0.8061, 0.4265, 0.7235], ["O", 0.1033, 0.0101, 0.7523], ["O", 0.7983, 0.4608, 0.9186], ["N", 0.8521, 0.4878, 0.7486], ["Si", 0.498, 0.7766, 0.7035], ["O", 0.8392, 0.6172, 0.964], ["Sn", 0.9208, 0.3197, 0.7077], ["O", 0.5074, 0.6327, 0.7111], ["N", 0.0796, 0.791, 0.7183], ["O", 0.1776, 0.8207, 0.6234], ["O", 0.5611, 0.903, 0.8366], ["O", 0.0442, 0.4994, 0.7918], ["Si", 0.1712, 0.6833, 0.6376], ["O", 0.2309, 0.7552, 0.9142], ["O", 0.3689, 0.0037, 0.6806], ["O", 0.8449, 0.7373, 0.6329], ["O", 0.6951, 0.8115, 0.9626], ["O", 0.5656, 0.1673, 0.9209], ["O", 0.8271, 0.9272, 0.6685], ["Si", 0.8291, 0.6137, 0.9306], ["O", 0.7411, 0.0598, 0.7979], ["Sn", 0.1384, 0.2997, 0.894], ["Si", 0.4444, 0.3205, 0.8827], ["Si", 0.5139, 0.5312, 0.6862], ["O", 0.7889, 0.6991, 0.8555], ["O", 0.3578, 0.7447, 0.7182], ["O", 0.8783, 0.2357, 0.6268], ["O", 0.1583, 0.7069, 0.6709], ["O", 0.3619, 0.4692, 0.6719], ["Si", 0.8152, 0.6015, 0.7715], ["O", 0.8764, 0.2692, 0.7635], ["O", 0.888, 0.2292, 0.9115], ["O", 0.0037, 0.0125, 0.6251], ["Sn", 0.2534, 0.0369, 0.6522], ["Si", 0.9247, 0.4826, 0.8162], ["N", 0.5104, 0.9426, 0.8903], ["O", 0.7068, 0.6477, 0.9218], ["O", 0.2965, 0.3055, 0.8735], ["O", 0.6963, 0.4061, 0.6695], ["Si", 0.4308, 0.0798, 0.7095], ["O", 0.8907, 0.1321, 0.7077], ["O", 0.0693, 0.0103, 0.965], ["O", 0.9834, 0.5481, 0.846], ["Si", 0.6009, 0.8863, 0.8692], ["Sn", 0.9686, 0.7297, 0.8406], ["Si", 0.2663, 0.1253, 0.753], ["Si", 0.9296, 0.8941, 0.6486], ["O", 0.4634, 0.3308, 0.9168], ["O", 0.4644, 0.9519, 0.9601], ["O", 0.8105, 0.3158, 0.814], ["O", 0.8937, 0.6327, 0.6753], ["O", 0.4873, 0.7914, 0.6705], ["O", 0.1398, 0.7914, 0.9625], ["O", 0.8997, 0.7569, 0.7598], ["Si", 0.1795, 0.0822, 0.9406], ["O", 0.7261, 0.496, 0.6204], ["O", 0.5082, 0.7112, 0.9228], ["O", 0.6395, 0.6017, 0.6648], ["O", 0.8897, 0.8961, 0.7185], ["N", 0.861, 0.5832, 0.8031], ["O", 0.7098, 0.1972, 0.8726], ["Si", 0.5983, 0.9151, 0.8043], ["O", 0.7916, 0.1737, 0.9642], ["O", 0.3452, 0.1696, 0.9577], ["O", 0.1375, 0.1695, 0.9208], ["O", 0.4077, 0.4047, 0.6217], ["Si", 0.296, 0.355, 0.6463], ["O", 0.3333, 0.1375, 0.7222], ["Si", 0.1699, 0.4819, 0.9488], ["O", 0.2923, 0.6339, 0.9607], ["Si", 0.6537, 0.3718, 0.7014], ["O", 0.203, 0.9748, 0.9216], ["O", 0.5145, 0.966, 0.6272], ["O", 0.5725, 0.7263, 0.8686], ["Si", 0.6228, 0.6208, 0.8563], ["O", 0.0725, 0.4565, 0.7342], ["O", 0.0206, 0.3802, 0.6732], ["Si", 0.469, 0.0425, 0.7693], ["Si", 0.1355, 0.8083, 0.9294], ["O", 0.5571, 0.5786, 0.8237], ["O", 0.6537, 0.9022, 0.7118], ["O", 0.5138, 0.5357, 0.9619], ["Si", 0.8374, 0.1658, 0.8801], ["O", 0.3022, 0.2829, 0.76], ["O", 0.9778, 0.7283, 0.9166], ["O", 0.1769, 0.4672, 0.9151], ["O", 0.6255, 0.3149, 0.9626], ["Si", 0.0139, 0.3684, 0.6393], ["Si", 0.0502, 0.7572, 0.6833], ["Si", 0.4931, 0.819, 0.6375], ["O", 0.3825, 0.1309, 0.6223], ["Si", 0.5002, 0.2476, 0.9397], ["O", 0.4666, 0.1873, 0.8734], ["Si", 0.5543, 0.1171, 0.8877], ["Si", 0.5626, 0.6305, 0.7928], ["N", 0.5425, 0.4296, 0.7104], ["Sn", 0.8212, 0.3204, 0.9389], ["O", 0.596, 0.7755, 0.623], ["O", 0.6156, 0.1856, 0.7747], ["O", 0.2469, 0.2097, 0.6615], ["O", 0.6463, 0.5659, 0.7711], ["N", 0.0647, 0.9023, 0.6677]]}, "definitions": "The barrier for holes is the channel's valence edge less the insulator's, and that for electrons is the insulator's conduction edge less the channel's. By our own rule, the glass's valence edge passes over one filled level for every 20 anions, which in oxides usually puts it 0.2 to 0.7 eV under the highest, and with nitrogen can put it further. Its conduction edge passes over up to as many empty levels that are spread over fewer than ten atoms.", "notes_on_the_results": {"why_null": "Most of this design's stacks have no gap, so charge can cross their interfaces and pin the line-up. The mean barriers are left null, as are those of each stack with no gap."}, "run_times": ["r²SCAN and HSE06 on the channel's crystal (4 atoms): 11 s on 16 vCPUs (Intel Xeon).", "melt, quench and vibrations of the glass with PET-MAD, 6 runs (116 atoms): 1,977 to 2,697 s each on 4 vCPUs (AMD EPYC).", "r²SCAN relaxation of the glass in the DFT code, 6 runs (116 atoms): 397 to 1,104 s each on 16 vCPUs (Intel Xeon).", "levels of the glass in the DFT code, once with HSE06 and twice with dielectric-dependent PBE0, 6 runs (116 atoms): 349 to 470 s each on 16 vCPUs (Intel Xeon).", "melt and quench of the insulator on the channel with PET-MAD, 10 runs (293 atoms): 1,261 to 1,704 s each on 16 vCPUs (AMD EPYC).", "r²SCAN relaxation of the stack in the DFT code, 10 runs (383 atoms): 493 to 1,482 s each on 16 vCPUs (Intel Xeon)."]}